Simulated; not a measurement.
{"formula": "Ti2ZnN", "space_group": "R-3m", "property": "core-level binding energy in X-ray photoemission", "of": {"line": "Zn 2p3/2"}, "method": {"name": "HSE06 without the valence electrons' spin–orbit coupling, with a core electron lifted to the Fermi level on one atom in a supercell of 64 atoms, and the valence electrons relaxed (ΔSCF)", "program": "dft", "known_error": "In our tests without moments, this calculation in HSE06 put 15 measured lines of elements past Ti too low by 0.4 to 2.8 eV, so only differences between one element's crystals should be set against measurements."}, "notes": ["The energies are the calculation's own, with no measured line to set their scale. In the supercell, the DFT code's search for a lower state of the electrons was off. Satellites, vibrations and surfaces are left out."], "structure": {"cell": {"a": 2.995, "c": 19.947}, "sites": [["Ti", "6c", 0, 0, 0.2237], ["Zn", "3a", 0, 0, 0], ["N", "3b", 0, 0, 0.5]], "relaxed_in": "r²SCAN", "starting_structure": "a calculated one from the Alexandria database"}, "values": {"binding_energy_from_the_fermi_level_eV": 1018.33, "counted_from": "the Fermi level"}, "ground_state": {"method": "r²SCAN", "program": "dft", "energy_above_hull_meV_per_atom": 41, "magnetic_order": "none"}, "notes_on_the_results": {"notes": ["The same calculation in plain r²SCAN gives 1023.66 eV. Part of that difference is the core's own, and alike in all of the element's crystals.", "The remaining notes are on the crystal's structure and ground state.", "The crystal lies 41 meV per atom above another structure of this formula, one from the Materials Project in space group Cmcm."]}, "run_times": {"this_property": ["HSE06 single point (4 atoms, 512 k-points): 10 s on 16 vCPUs (AMD EPYC).", "HSE06 ΔSCF core-level binding energy from a ground state and a spin-polarised core-hole run (64 atoms, 32 k-points): 31 min on 32 vCPUs (AMD EPYC).", "r²SCAN single point (4 atoms, 512 k-points): 4 s on 4 vCPUs (AMD EPYC).", "r²SCAN ΔSCF core-level binding energy from a ground state and a spin-polarised core-hole run (64 atoms, 32 k-points): 88 s on 16 vCPUs (AMD EPYC).", "Together these used 17 vCPU-hours."]}}